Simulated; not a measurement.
{"formula": "BaWF7", "space_group": "P2_1/m", "property": "magnetic ordering temperature, exchange couplings and magnons", "method": {"name": "r²SCAN+U (U = 3 eV on W) fit to collinear orders' energies, with a classical Monte Carlo", "program": "The DFT code and UppASD 6.0.2", "known_error": "On oxides and fluorides with a U it was mostly too low, and came within a quarter of the measured ordering temperature for 7 of 9 in our first test but only 1 of 11 in a second, where it gave 0.1 to 2 times the measured one, and it was far too high for a ferromagnetic iodide."}, "notes": ["These values belong to the calculated collinear order, which may well not be the real one, and another order would have others.", "The couplings are from the energies of collinear orders, with the relaxed crystal held. 17 runs were made, in cells of up to 36 atoms. The k-meshes have 24 to 45 points.", "The Curie–Weiss temperature is much rougher than an ordering temperature, and can have the wrong sign where couplings compete.", "A coupling's neighbours are the number of such pairs that an atom of its first site has, on average.", "With the same couplings, quantum spins S would have mean-field and Curie–Weiss temperatures (S + 1)/S times as large as these classical ones.", "With a U the couplings and magnons may still be too strong. Classical spins order too low, which can hide that in the temperature.", "The values leave out spin–orbit coupling.", "The remaining notes are on the crystal's structure and ground state.", "The gap in r²SCAN+U may be too narrow, but a U on Mo or W can also open a gap in a crystal that is really a metal.", "The magnetic orders were compared without spin–orbit coupling, which is strong on W, and can change which is lowest.", "r²SCAN+U can choose the wrong magnetic order, or give one to a crystal that really has none.", "A U can give moments to a compound with one d electron that really has none, as it does the metal SrVO₃, and VO₂, whose ions really pair."], "caution": "The crystal's structure or ground state is in some doubt; see the notes after the results.", "structure": {"cell": {"a": 5.029, "b": 7.491, "c": 6.912, "beta": 94.13}, "sites": [["Ba", "2e", 0.0339, 0.25, 0.2986], ["W", "2e", 0.4561, 0.25, 0.7751], ["F", "2e", 0.1499, 0.25, 0.9326], ["F", "2e", 0.5799, 0.25, 0.5104], ["F", "2e", 0.6128, 0.25, 0.0441], ["F", "4f", 0.2013, 0.0799, 0.6434], ["F", "4f", 0.321, 0.5421, 0.2064]], "relaxed_in": "r²SCAN+U (U = 3 eV on W)", "starting_structure": "a guess, made by putting other elements into another crystal's structure, and relaxing or resizing it with learned potentials"}, "values": {"curie_temperature_K": 0.69, "mean_field_temperature_K": 1.0, "curie_weiss_temperature_K": 1.0, "model_keeps_the_order": true, "magnon_bandwidth_meV": 1.1, "spin_wave_stiffness_meV_Å2": 1.9, "exchange_stiffness_pJ_per_m": 0.01, "mean_spins_with_what_they_induce_μB": {"W": 1.0}, "chief_couplings": [{"pair": "W–W", "distance_Å": 4.87, "neighbours": 2, "J_meV": 0.07}, {"pair": "W–W", "distance_Å": 5.03, "neighbours": 2, "J_meV": 0.01}, {"pair": "W–W", "distance_Å": 5.38, "neighbours": 2, "J_meV": 0.05}, {"pair": "W–W", "distance_Å": 6.86, "neighbours": 2, "J_meV": 0.0}]}, "ground_state": {"method": "r²SCAN+U", "program": "dft", "energy_above_hull_meV_per_atom": 0, "magnetic_order": "ferromagnetic", "kind_of_order_is_decided_in_this_method": false}, "notes_on_the_results": {"notes": ["They are fitted to E = −Σ J e·e over pairs of unit vectors, so a positive J favours parallel spins. There are 7 couplings, out to 7.5 Å, which take in those of longer bonds. Of the couplings, 3 are too small to tell from none, and taken as none. The fit has no separate term for one bond within that reach. The fit misses the energies by 0.00 meV per spin, where those energies span 0.27 meV per spin.", "All of one atom's couplings add up to: W +0.27 meV.", "In the model this order is stable against every small turn, so no spiral, canting or other order lies lower.", "The magnons are from linear spin-wave theory without anisotropy. Their stiffness is the geometric mean of three principal values that run from 0.73 to 3.5 meV Å².", "The remaining notes are on the crystal's structure and ground state.", "Learned potentials relaxed some other structures of this formula and put them higher, and DFT didn't calculate them, so one may still be lower.", "The magnetic order is undecided, since the lowest states are too close to rank with confidence.", "The gap depends on the order: in r²SCAN+U and on the same k-points, another state, with opposed spins and no net moment, has a gap that is 0.07 eV wider."]}, "run_times": {"this_property": ["r²SCAN+U single point, 2 runs (18 atoms, 45 k-points, spin-polarised): 22 to 33 s each on 4 vCPUs (AMD EPYC).", "r²SCAN+U single point, 15 runs (36 atoms, spin-polarised): from 14 s (24 k-points) to 29 s (3×3×3 k-mesh) on 16 vCPUs, summing to 4.5 min.", "UppASD, classical Heisenberg Monte Carlo temperature scan with the model's ground state and spin waves (2 spins and 8 couplings per cell, supercells of some thousands of spins): 18 s on 16 vCPUs (AMD EPYC).", "Together these used 80 vCPU-minutes."]}}